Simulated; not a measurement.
{"material": "amorphous SiO₂/largely crystalline HfO₂ with an oxide layer of 50% Ge and 50% La", "family": "dipole layers between amorphous silica and largely crystalline hafnia", "design": {"dopant": "Ge", "codopant": "La", "share": 50}, "added_cations_1e14_per_cm2": {"Ge": 3.63, "La": 3.63}, "method": "Learned potentials made this structure. NEP89 quenched the two films, and PET-MAD relaxed them, and then, with every mass set to 25 u, melted the middle of the stack at 5000 K, held it at 3200 K for 4.5 ps, cooled it to 1400 K in 9 ps and then to 100 K, and relaxed it. r²SCAN at 500 eV (PAW, Γ point, dipole correction) then relaxed it for up to 12 steps, towards 0.12 eV/Å. Atoms tagged 0 stayed where the potentials put them, and those tagged 2 moved as one body. The undoped stacks' and crystalline oxides' values were calculated beforehand in the DFT code, with the same PAW files. A threshold shift is the vacuum step of a blank, which is the same stack with a layer of HfO₂, less this stack's.", "check_against_measurements": "This method missed its check: for six elements, differences between mean shifts were 0.32 V off, where 0.25 was allowed and predicting no change gives 0.44. That supports a large change's direction, and not its size. The other quantities are unchecked. No measured shift was compared for Ge.", "limits": "There is no silicon channel, gate metal or fixed charge, and the layer was put at the interface by hand. The potentials have no explicit long-range electrostatics. PET-MAD's energies favour large dipoles more than r²SCAN's do, so it probably exaggerates differences between layers. The slab's free faces can set its gap. The melt's height is fixed by an assumed volume for each oxide, which the added thickness mostly repeats.", "note": "This is one small glass. Its step scatters from glass to glass by 0.6 to 1.2 V, depending on the layer, so only the mean of many is a prediction. A state's shares are as the DFT code divides it among the atoms, and another division would give other shares.", "zero_of_the_shifts": "The blank only adds HfO₂ to HfO₂, which should shift nothing, yet its vacuum step lies 0.26 ± 0.05 V from that of the stack with no layer, for an unknown cause. So the zero of these shifts is unsure by about that much, and those from the blank were mostly more negative than the measured ones.", "threshold_shift_of_all_cells_V": {"mean": -0.325, "standard_error": 0.071, "cells": 128, "mean_from_the_stack_with_no_layer": -0.06}, "r2SCAN": {"vacuum_step_hafnia_less_silica_eV": -0.955, "slab_gap_eV": 3.937, "highest_filled_state_shares": {"O": 0.95, "Si": 0.0, "Hf": 0.05, "La": 0.0, "Ge": 0.0}, "lowest_empty_state_shares": {"O": 0.64, "Si": 0.04, "Hf": 0.05, "La": 0.07, "Ge": 0.2}, "threshold_shift_V": -0.147, "largest_force_left_eV_per_angstrom": 0.091, "dopants": {"Ge": {"effective_coordination_number": 3.96, "oxygen_bond_angstrom": 1.757, "share_of_its_oxygens_on_Si": 0.31, "share_of_its_oxygens_on_Hf": 0.46}, "La": {"effective_coordination_number": 4.87, "oxygen_bond_angstrom": 2.4, "share_of_its_oxygens_on_Si": 0.22, "share_of_its_oxygens_on_Hf": 0.83}}, "Si_O_Si_bridges": 43, "oxygens_on_one_Si": 10, "O_O_bonds": 0}, "structure_from_the_learned_potentials": {"cell_angstrom": [10.5, 10.5, 29.0], "elements": "O Si O Si O O Si Si O Si O Si O O O O Si O O O O Si Si O O O Si O O O O O Si O O O O Si O O O O Si O O Si Si Si O O O Si O O Si O O O O O O Si Si O O O O O Si Si Si Si O O O O O Hf O Hf O Hf O O O O Hf O O O Hf O O O Hf Hf O O O O O Hf O O O Hf O O O O O Hf Hf Hf Hf Hf Hf O O Hf O O O O Hf Hf O Hf O O Hf O Hf O O O O Hf Hf Hf O O O O O O La La O Ge O O O O O O La Ge O O Ge O Ge La O O", "tags": "1100011110000011101010000110011010101000100101000000110010011111111111001212111211112212122112111112212212221221121221222122121222221111221212111111111111111111111111", "positions_angstrom": [[4.791, 2.737, 14.063], [6.797, 2.346, 11.103], [5.775, 4.204, 5.386], [0.482, 7.724, 6.029], [7.397, 4.171, 7.396], [2.866, 3.838, 9.844], [5.614, 9.197, 10.787], [4.217, 1.962, 12.743], [6.984, 3.64, 12.064], [7.151, 4.893, 5.949], [1.87, 5.605, 8.265], [2.647, 4.184, 8.275], [4.549, 8.046, 6.287], [10.038, 4.964, 7.261], [6.849, 2.576, 9.493], [6.969, 5.351, 10.281], [6.484, 6.685, 9.58], [0.224, 9.252, 5.485], [7.82, 7.569, 9.304], [6.677, 8.81, 7.4], [5.381, 1.723, 11.619], [1.114, 0.074, 5.938], [10.056, 5.0, 5.63], [2.691, 8.866, 8.19], [0.391, 0.531, 7.306], [1.178, 4.681, 11.724], [2.704, 4.171, 11.438], [0.072, 7.45, 7.605], [1.223, 1.496, 5.156], [10.227, 5.752, 9.774], [3.396, 8.326, 13.141], [8.544, 4.627, 5.125], [2.872, 8.899, 9.769], [0.797, 4.043, 5.149], [2.937, 2.716, 12.153], [3.434, 2.932, 5.44], [6.792, 9.905, 9.921], [5.918, 7.465, 6.918], [4.088, 4.281, 7.54], [10.306, 6.548, 5.147], [0.635, 9.628, 14.279], [8.363, 1.619, 7.491], [0.286, 5.98, 8.285], [9.763, 3.259, 10.734], [2.669, 10.062, 5.991], [7.433, 5.182, 11.842], [9.507, 0.617, 8.113], [7.537, 9.067, 8.746], [5.611, 6.534, 8.21], [2.092, 7.518, 5.977], [8.942, 9.605, 8.218], [4.738, 3.371, 6.343], [8.046, 1.378, 11.483], [9.912, 1.001, 9.629], [7.131, 2.637, 7.88], [1.788, 3.089, 7.403], [6.668, 6.177, 12.817], [5.706, 2.26, 7.114], [6.842, 6.506, 5.981], [6.542, 1.774, 15.978], [4.221, 9.726, 10.175], [9.586, 1.675, 11.044], [5.649, 3.002, 15.455], [5.63, 7.6, 10.615], [3.716, 5.18, 12.171], [2.864, 7.379, 10.454], [5.734, 9.442, 12.421], [1.749, 9.493, 10.844], [4.393, 9.593, 13.426], [10.21, 4.773, 11.07], [1.808, 2.898, 5.765], [3.081, 8.616, 6.625], [7.581, 7.482, 17.875], [1.914, 9.003, 23.871], [8.545, 2.118, 18.533], [5.415, 9.001, 23.867], [5.444, 0.075, 20.274], [0.119, 6.8, 19.769], [8.895, 5.508, 20.2], [3.665, 2.604, 23.433], [0.383, 3.256, 19.783], [3.832, 1.155, 19.636], [1.828, 0.465, 19.856], [3.407, 5.496, 18.217], [3.668, 4.073, 22.042], [7.167, 4.072, 22.051], [5.002, 4.134, 18.478], [1.923, 6.56, 23.815], [2.559, 7.778, 16.417], [0.164, 4.076, 22.054], [7.164, 2.599, 23.438], [10.021, 0.162, 17.648], [5.667, 2.393, 19.215], [8.914, 6.559, 23.822], [3.546, 6.787, 19.772], [10.457, 1.44, 19.439], [3.674, 0.491, 13.183], [8.978, 0.156, 20.196], [1.847, 5.445, 20.267], [1.918, 3.752, 23.863], [7.169, 1.347, 21.851], [8.826, 9.052, 18.285], [3.673, 6.602, 21.857], [0.157, 1.35, 21.856], [9.048, 5.357, 12.049], [5.417, 5.191, 22.339], [0.162, 9.322, 22.057], [7.168, 6.6, 21.86], [6.816, 5.028, 18.127], [3.663, 9.322, 22.05], [8.913, 3.751, 23.871], [8.347, 1.219, 16.598], [1.696, 4.074, 18.62], [3.666, 7.853, 23.444], [1.08, 6.54, 16.537], [0.164, 7.855, 23.451], [8.915, 5.192, 22.347], [1.947, 7.94, 19.461], [5.416, 1.308, 23.803], [7.165, 7.852, 23.447], [3.664, 1.347, 21.851], [7.208, 10.404, 18.175], [7.167, 9.319, 22.053], [5.416, 6.558, 23.817], [7.141, 8.808, 14.433], [0.163, 2.604, 23.441], [7.904, 9.523, 16.055], [5.416, 10.435, 22.334], [0.167, 6.602, 21.865], [8.913, 9.003, 23.875], [1.913, 10.439, 22.34], [5.412, 3.75, 23.864], [7.179, 6.449, 19.647], [5.245, 7.713, 19.236], [8.71, 8.469, 13.269], [1.176, 2.244, 17.582], [1.913, 1.312, 23.808], [8.913, 10.439, 22.341], [7.173, 1.197, 19.731], [1.918, 5.192, 22.341], [3.309, 3.053, 19.232], [8.911, 1.309, 23.814], [9.352, 3.154, 16.132], [5.369, 5.338, 20.221], [6.543, 7.193, 15.309], [8.982, 8.01, 19.947], [1.773, 9.689, 17.565], [5.523, 8.94, 17.338], [8.954, 0.919, 14.656], [10.496, 0.776, 13.934], [0.789, 7.322, 12.65], [10.49, 7.987, 17.677], [1.12, 1.855, 14.78], [0.281, 5.569, 18.141], [10.194, 6.906, 15.129], [5.151, 9.467, 14.83], [8.064, 5.524, 16.283], [2.124, 8.082, 11.901], [1.475, 4.492, 16.164], [3.875, 0.035, 17.971], [0.59, 2.949, 16.059], [4.625, 3.53, 16.581], [10.284, 8.122, 13.849], [4.872, 5.746, 13.993], [0.045, 1.122, 12.228], [6.521, 4.332, 15.08]]}, "structure_after_r2SCAN": {"cell_angstrom": [10.5, 10.5, 29.0], "elements": "O Si O Si O O Si Si O Si O Si O O O O Si O O O O Si Si O O O Si O O O O O Si O O O O Si O O O O Si O O Si Si Si O O O Si O O Si O O O O O O Si Si O O O O O Si Si Si Si O O O O O Hf O Hf O Hf O O O O Hf O O O Hf O O O Hf Hf O O O O O Hf O O O Hf O O O O O Hf Hf Hf Hf Hf Hf O O Hf O O O O Hf Hf O Hf O O Hf O Hf O O O O Hf Hf Hf O O O O O O La La O Ge O O O O O O La Ge O O Ge O Ge La O O", "tags": "1100011110000011101010000110011010101000100101000000110010011111111111001212111211112212122112111112212212221221121221222122121222221111221212111111111111111111111111", "positions_angstrom": [[4.55, 2.854, 13.974], [6.724, 2.352, 11.089], [5.775, 4.204, 5.386], [0.482, 7.724, 6.029], [7.397, 4.171, 7.396], [2.812, 3.776, 9.81], [5.576, 9.172, 10.786], [4.078, 1.989, 12.68], [6.959, 3.635, 12.049], [7.151, 4.893, 5.949], [1.87, 5.605, 8.265], [2.647, 4.184, 8.275], [4.549, 8.046, 6.287], [10.038, 4.964, 7.261], [6.811, 2.589, 9.479], [6.989, 5.331, 10.239], [6.483, 6.678, 9.578], [0.224, 9.252, 5.485], [7.814, 7.568, 9.303], [6.677, 8.81, 7.4], [5.284, 1.774, 11.59], [1.114, 0.074, 5.938], [10.056, 5.0, 5.63], [2.691, 8.866, 8.19], [0.391, 0.531, 7.306], [1.179, 4.765, 11.704], [2.655, 4.147, 11.385], [0.072, 7.45, 7.605], [1.223, 1.496, 5.156], [10.197, 5.717, 9.752], [3.208, 8.378, 13.093], [8.544, 4.627, 5.125], [2.824, 8.926, 9.768], [0.797, 4.043, 5.149], [2.769, 2.673, 12.074], [3.434, 2.932, 5.44], [6.765, 9.877, 9.927], [5.918, 7.465, 6.918], [4.088, 4.281, 7.54], [10.306, 6.548, 5.147], [0.353, 9.707, 14.513], [8.363, 1.619, 7.491], [0.286, 5.98, 8.285], [9.797, 3.22, 10.794], [2.669, 10.062, 5.991], [7.434, 5.162, 11.805], [9.507, 0.617, 8.113], [7.537, 9.067, 8.746], [5.611, 6.534, 8.21], [2.092, 7.518, 5.977], [8.942, 9.605, 8.218], [4.738, 3.371, 6.343], [7.965, 1.372, 11.437], [9.888, 1.003, 9.63], [7.131, 2.637, 7.88], [1.788, 3.089, 7.403], [6.667, 6.169, 12.75], [5.706, 2.26, 7.114], [6.842, 6.506, 5.981], [5.966, 1.712, 15.964], [4.192, 9.711, 10.175], [9.524, 1.644, 11.053], [5.21, 3.037, 15.477], [5.601, 7.577, 10.605], [3.76, 5.097, 12.019], [2.724, 7.426, 10.478], [5.618, 9.424, 12.424], [1.683, 9.599, 10.768], [4.251, 9.591, 13.39], [10.204, 4.762, 11.066], [1.808, 2.898, 5.765], [3.081, 8.616, 6.625], [6.786, 7.547, 17.92], [1.064, 9.026, 23.853], [7.751, 2.161, 18.518], [4.564, 9.024, 23.849], [4.607, 0.146, 20.25], [-0.704, 6.833, 19.776], [8.041, 5.526, 20.168], [2.815, 2.627, 23.416], [-0.509, 3.293, 19.736], [3.025, 1.254, 19.633], [1.039, 0.51, 19.873], [2.516, 5.614, 18.106], [2.817, 4.096, 22.025], [6.316, 4.095, 22.034], [4.21, 4.189, 18.416], [1.073, 6.584, 23.798], [2.157, 8.034, 16.664], [-0.686, 4.099, 22.037], [6.314, 2.622, 23.42], [9.294, 0.239, 17.77], [4.871, 2.463, 19.156], [8.063, 6.582, 23.805], [2.736, 6.823, 19.771], [9.665, 1.439, 19.54], [3.591, 0.517, 13.164], [8.129, 0.188, 20.205], [1.042, 5.442, 20.256], [1.068, 3.775, 23.845], [6.318, 1.37, 21.834], [8.093, 9.084, 18.291], [2.822, 6.625, 21.839], [-0.694, 1.373, 21.839], [9.038, 5.338, 12.028], [4.567, 5.214, 22.322], [-0.688, 9.345, 22.04], [6.317, 6.623, 21.843], [6.016, 5.1, 18.142], [2.813, 9.345, 22.033], [8.062, 3.774, 23.853], [7.787, 1.258, 16.603], [0.856, 4.083, 18.642], [2.816, 7.876, 23.426], [0.772, 6.644, 16.835], [-0.686, 7.878, 23.433], [8.064, 5.215, 22.329], [1.123, 7.915, 19.46], [4.565, 1.331, 23.785], [6.314, 7.875, 23.43], [2.813, 1.37, 21.834], [6.429, 10.399, 18.175], [6.316, 9.342, 22.035], [4.566, 6.581, 23.799], [6.948, 8.808, 14.522], [-0.687, 2.627, 23.423], [7.545, 9.551, 16.18], [4.565, 10.458, 22.316], [-0.684, 6.626, 21.848], [8.062, 9.026, 23.857], [1.063, 10.462, 22.322], [4.562, 3.773, 23.846], [6.333, 6.515, 19.652], [4.427, 7.765, 19.262], [8.56, 8.522, 13.401], [0.545, 2.182, 17.61], [1.062, 1.335, 23.79], [8.062, 10.462, 22.323], [6.352, 1.23, 19.679], [1.067, 5.215, 22.323], [2.538, 3.174, 19.235], [8.06, 1.332, 23.796], [8.804, 3.114, 16.161], [4.492, 5.37, 20.184], [6.443, 7.113, 15.235], [8.191, 8.036, 19.973], [1.013, 9.952, 17.398], [4.688, 9.018, 17.36], [8.523, 0.868, 14.65], [10.103, 0.773, 13.989], [0.566, 7.503, 12.611], [9.802, 8.058, 17.683], [0.654, 1.949, 14.796], [-0.53, 5.623, 18.131], [10.19, 6.913, 15.175], [4.918, 9.382, 14.825], [7.661, 5.498, 16.586], [1.926, 8.196, 11.862], [0.862, 4.506, 16.355], [3.104, 0.185, 17.945], [0.049, 2.967, 16.088], [4.078, 3.574, 16.495], [10.136, 8.155, 13.958], [4.844, 5.735, 13.853], [-0.136, 0.992, 12.279], [6.201, 4.305, 15.232]]}, "run_times": ["melt and quench of 2 cells with the learned potential PET-MAD, 64 runs (166 atoms): 2,904 to 7,029 s each on 4 vCPUs (AMD EPYC, Intel Xeon).", "r²SCAN relaxation, 128 runs (166 atoms): 100 to 1,535 s each on 16 vCPUs (AMD EPYC, Intel Xeon).", "HSE06 single point, 4 runs (166 atoms): 404 to 807 s each on 16 vCPUs (AMD EPYC, Intel Xeon)."]}